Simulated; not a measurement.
{"formula": "KY(TeO3)2", "space_group": "Pnma", "property": "an insulator's optical gap, which is its quasiparticle gap less the exciton's binding", "method": {"name": "G₀W₀ with the Bethe–Salpeter equation, starting from the crystal as relaxed in r²SCAN", "program": "dft", "as_run": ["Optical gap by G₀W₀ and the Bethe–Salpeter equation, in the DFT code, from r²SCAN's states on its structure from r²SCAN. Spin–orbit coupling, phonons and the ions' screening are left out."], "by_quantity": ["optical gap: G₀W₀ and the Bethe–Salpeter equation, for the lowest exciton, which may be dark or indirect"], "in_general": "The lowest singlet exciton's binding energy is taken off G₀W₀'s gap from r²SCAN, which copper can make 1 eV too low. Spin–orbit coupling, phonons and the ions' screening are left out. The result missed 45 measured optical gaps above 3 eV by 0.4 eV on average, against HSE06's 0.8. It was 0.3 eV too high in d⁰ and f⁰ oxides under 5 eV, probably partly because our basis is incomplete, and averaged 0.3 too low above 5 eV. The DFT code calculates the quasiparticle levels and solves the equation. Our own scripts extrapolate both in k-points and basis, subtract the binding from the gap, and use the Wannier–Mott formula for an exciton that is too wide.", "caveats": ["No parameter was fitted to measurement, but r²SCAN is G₀W₀'s usual start here because it came nearest to measured gaps in tests, which may have included this crystal."]}, "notes": ["Optical gap by G₀W₀ and the Bethe–Salpeter equation, in the DFT code, from r²SCAN's states on its structure from r²SCAN. Spin–orbit coupling, phonons and the ions' screening are left out."], "caution": "Some of these results are doubtful; see the notes after them.", "structure": {"cell": {"a": 13.617, "b": 6.013, "c": 8.601}, "sites": [["K", "4c", 0.1277, 0.25, 0.002], ["Y", "4c", 0.4086, 0.25, 0.7882], ["Te", "4c", 0.1975, 0.25, 0.5055], ["Te", "4c", 0.4205, 0.25, 0.2205], ["O", "4c", 0.3318, 0.25, 0.5534], ["O", "4c", 0.4791, 0.25, 0.0242], ["O", "8d", 0.0099, 0.5135, 0.8065], ["O", "8d", 0.2012, 0.0106, 0.368]], "relaxed_in": "r²SCAN", "starting_structure": "a measured one from the Crystallography Open Database"}, "values": {"optical_gap_by_G₀W₀_and_the_Bethe–Salpeter_equation_in_eV": 4.47, "energy_of_the_lowest_direct_exciton_by_G₀W₀_and_the_Bethe–Salpeter_equation_in_eV": 4.47, "excess_of_the_least_direct_gap_over_the_band_gap_by_G₀W₀_before_the_exciton_in_eV": 0, "binding_energy_of_the_exciton_that_the_optical_gap_counts_in_eV": 0.83, "band_gap_by_G₀W₀_before_the_exciton_in_eV": 5.3, "is_found_to_have_a_dark_or_weak_lowest_exciton_with_no_bright_line_within_0.4_eV_(counted_as_no_if_its_brightness_isn't_calculated)": false}, "notes_on_the_results": {"notes": ["Band gap by G₀W₀: 5.30 eV, direct, at Γ.", "On r²SCAN's bands, all moved by one shift, the equation binds the lowest singlet exciton by 0.86 eV below the least direct gap, with an electronic permittivity of 3.08 in the random-phase approximation, after numerical corrections to the 0.83 and 0.79 eV that meshes of 8 and 30 k-points give. On G₀W₀'s own levels, by a run on a coarse mesh, that becomes 0.83 eV.", "The lowest singlet is dark, with an oscillator strength under 0.0001 per nm³. It sets the optical gap all the same, since it can still absorb a little, by itself or with a phonon. Where the first bright line lies isn't settled.", "Optical gap: 4.47 eV, with a numerical error of about 0.09 eV.", "Spin–orbit coupling changes r²SCAN's gap by under 0.02 eV, which isn't included."], "on_the_method": {"uncertainty_of_the_calculation": {"optical gap": "0.09 eV"}}}, "run_times": {"this_calculation": ["G₀W₀@r²SCAN quasiparticle energies with their ground state, 2 runs (40 atoms): 32 s (4 k-points, 1,775 bands, 100 eV screening cutoff) and 83 s (2 k-points, 1,897 bands, 105 eV screening cutoff) on 16 vCPUs (AMD EPYC).", "G₀W₀@r²SCAN quasiparticle energies with their ground state, 3 runs (40 atoms): from 41 s (8 k-points, 1,775 bands, 100 eV screening cutoff) to 4.8 min (2 k-points, 6,880 bands, 260 eV screening cutoff) on 60 vCPUs (AMD EPYC), summing to 6.5 min.", "G₀W₀@r²SCAN quasiparticle energies with their ground state (40 atoms, 2 k-points, 1,775 bands, 100 eV screening cutoff): 84 s on 4 vCPUs (AMD EPYC).", "r²SCAN single point with band energies (40 atoms, 18 k-points, bands at 2 k-points): 25 s on 4 vCPUs (AMD EPYC).", "r²SCAN single point with band energies, 2 runs (40 atoms, 60 k-points): 22 s (bands at 53 k-points) and 25 s (bands at 9 k-points) on 16 vCPUs (AMD EPYC).", "r²SCAN DFPT permittivity and Born charges with their ground state (40 atoms, 16 k-points, 72-point k-mesh for the field's response in a reduced basis): 8.3 min on 16 vCPUs (AMD EPYC).", "BSE@r²SCAN singlet and triplet excitons with their ground state and RPA screening, 3 runs (40 atoms, 52 valence and 12 conduction bands, 566 empty bands in the screening, 50 eV screening cutoff): from 3.8 min (8 k-points) to 19 min (30 k-points) on 16 vCPUs, summing to 27 min.", "BSE@r²SCAN singlet and triplet excitons with their ground state and RPA screening (40 atoms, 8 k-points, 80 valence and 47 conduction bands, 1,845 empty bands in the screening, 110 eV screening cutoff): 7.2 min on 32 vCPUs (AMD EPYC).", "BSE@G₀W₀@r²SCAN singlet exciton with its quasiparticle energies and ground state (40 atoms, 8 k-points, 52 valence and 12 conduction bands, 1,599 empty bands in the screening, 100 eV screening cutoff): 30 min on 16 vCPUs (AMD EPYC).", "r²SCAN+SOC single point with band energies (40 atoms, 18 k-points, with a search for the band edges over many further k-points): 50 s on 16 vCPUs (AMD EPYC).", "Together these used 29 vCPU-hours."]}}